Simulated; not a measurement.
{"formula": "TmNiBi", "space_group": "F-43m", "property": "dielectric response", "method": {"name": "r²SCAN perturbation theory, at 0 K", "program": "our DFT code", "known_error": "In our tests of r²SCAN on salts of Pb or Bi, without spin–orbit coupling, the static permittivity was typically 17% from the measured one and up to 68% (12 crystals), and the electronic permittivity was typically 26% too low where it was over 10 (6 crystals), but no tested crystal had 4f in the core."}, "notes": ["The indices and the reflectance, at normal incidence, hold well below the gap and above the vibrations, and the polarisability is by Clausius and Mossotti's relation.", "The listed frequencies are harmonic, at Γ and transverse, with each degenerate set given once. Stability away from Γ wasn't calculated.", "The static permittivity is for a cell that keeps its shape, so it leaves out any part from a piezoelectric strain.", "The remaining notes are on the crystal's structure and ground state.", "Tm is calculated as trivalent, with its 4f electrons held in the core, so their moment and levels are left out. Its PAW file is pslibrary's, regenerated with an added f projector that was set by agreement with VASP.", "Tm's empty 4f level may really lie below the conduction band, and narrow the gap.", "Without spin–orbit coupling, the gap in r²SCAN of a compound of Pb, Bi or Po can be far wider than the real one, as it is in PbTe and Bi₂Te₃.", "The ground state's values with spin–orbit coupling are our DFT code's without it, plus the changes that VASP finds in r²SCAN, since our DFT code can't add it with our PAW files that hold 4f electrons in the core."], "caution": "Some of these results are doubtful; see the notes after them.", "structure": {"cell": {"a": 6.37}, "sites": [["Tm", "4a", 0, 0, 0], ["Ni", "4c", 0.25, 0.25, 0.25], ["Bi", "4b", 0.5, 0.5, 0.5]], "relaxed_in": "r²SCAN", "starting_structure": "a calculated one from the Materials Project"}, "values": {"static_permittivity": 23.0, "electronic_permittivity": 20.1, "ionic_permittivity": 2.9, "refractive_index": 4.49, "principal_refractive_indices": [4.487, 4.487, 4.487], "birefringence": 0.0, "reflectance_below_the_gap": 0.404, "electronic_polarisability_Å3_per_formula_unit": 13.3, "static_permittivity_tensor": [[23.0, 0, 0], [0, 23.0, 0], [0, 0, 23.0]], "electronic_permittivity_tensor": [[20.1, 0, 0], [0, 20.1, 0], [0, 0, 20.1]], "born_charges_e": [{"site": "Tm", "mean": 2.14}, {"site": "Ni", "mean": -2.15}, {"site": "Bi", "mean": 0.02}], "infrared_active_frequencies_cm-1": [134, 172], "permittivity_that_each_adds": [0.42, 2.48], "other_optical_frequencies_cm-1": [], "highest_polar_longitudinal_frequency_cm-1": 182}, "ground_state": {"method": "r²SCAN", "program": "our DFT code", "energy_above_hull_meV_per_atom": 0, "magnetic_order_without_4f_moments": "none"}, "notes_on_the_results": {"notes": ["The k-mesh may be coarse for the vibrations. It wasn't refined further, since a small error in their forces would change the static permittivity by under 4%.", "The least direct gap is only 0.69 eV in r²SCAN, whose gaps are usually too narrow, and spin–orbit coupling is left out, so the electronic permittivity and the figures that follow from it may be far off.", "Of the 2.90 that the ions add to the mean permittivity, 2.48 comes from the vibration at 172 cm⁻¹ (kinetic energy 86% Ni) and 0.42 from that at 134 cm⁻¹ (52% Tm and 47% Bi). The polar vibrations' mean frequency, weighted by what each adds and taken over inverse squares, is 164 cm⁻¹.", "The lowest optical vibration's kinetic energy is 52% Tm and 47% Bi, and the highest one's 86% Ni.", "The remaining notes are on the crystal's structure and ground state.", "The ground state's band edges weren't searched for again with spin–orbit coupling, so its gap with that may be too wide."]}, "run_times": {"this_property": ["Our DFT code, r²SCAN DFPT Γ-point phonons, permittivity and Born charges with their ground state (3 atoms, 8×8×8 k-mesh, 10×10×10 non-uniform k-mesh for the field's response in a reduced basis): 2.4 min on 4 vCPUs (AMD EPYC)."]}}